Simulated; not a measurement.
{"formula": "Cs3Sb2I9", "space_group": "P-3m1", "property": "formation and cohesive energy", "units": {"formation energy": "eV per atom", "cohesive energy": "eV per atom"}, "notes": ["The measured volume is a single paper's, mostly at room temperature, and other papers' can differ from it by 1 or 2%.", "These energies are for 0 K, without zero-point motion, and without spin–orbit coupling unless their method names it.", "The starting structure is a measured one from the Crystallography Open Database, with 14 atoms in the primitive cell.", "A method without structure_from relaxed the crystal itself. Its time sums all of its runs on this crystal, with any search of magnetic orders. A method with structure_from starts from that ground state, whose runs its time leaves out, and so does one with relaxed_again_from, which then relaxes the crystal by its own method. Runs on elements and free atoms, which many crystals share, are mostly left out too. Machines differ, so like runs' times can differ severalfold. K-points are counted before symmetry."], "calculated": {"the local density approximation": [{"method": "LDA", "program": "our DFT code", "notes": ["Its PAW files were made for PBE, and in tests two programs' LDA formation energies typically differed by 0.01 eV per atom, and by 0.02 in oxides."], "values": {"formation energy": -0.896}, "volume_above_measured_percent": -9.1, "vCPU_hours": 0.36, "longest_run": "Our DFT code, LDA single point with band energies (14 atoms, 18 k-points, bands at 35 k-points): 1.9 min on 4 vCPUs (Intel Xeon)"}], "GGAs": [{"method": "AM05", "program": "VASP 6.6.1", "values": {"formation energy": -0.886}, "volume_above_measured_percent": 4.8}, {"method": "BLYP", "program": "our DFT code", "values": {"formation energy": -0.926}, "volume_above_measured_percent": 24.2, "vCPU_hours": 0.34, "longest_run": "Our DFT code, BLYP single point (14 atoms, 18 k-points, spin-polarised): 76 s on 4 vCPUs (Intel Xeon)"}, {"method": "PBE", "program": "VASP 6.6.1", "values": {"formation energy": -0.913}, "volume_above_measured_percent": 8.1}, {"method": "PBE", "program": "our DFT code", "values": {"formation energy": -0.917}, "volume_above_measured_percent": 8.4, "vCPU_hours": 0.28, "longest_run": "Our DFT code, PBE single point with band energies (14 atoms, 18 k-points, bands at 23 k-points): 99 s on 4 vCPUs (Intel Xeon)"}, {"method": "PBEsol", "program": "our DFT code", "values": {"formation energy": -0.897}, "volume_above_measured_percent": -2.9, "vCPU_hours": 0.47, "longest_run": "Our DFT code, PBEsol single point with band energies (14 atoms, 18 k-points, bands at 35 k-points): 1.9 min on 4 vCPUs (Intel Xeon)"}, {"method": "PBEsol", "program": "VASP 6.6.1", "values": {"formation energy": -0.894}, "volume_above_measured_percent": -2.9}, {"method": "revPBE", "program": "our DFT code", "values": {"formation energy": -0.912}, "volume_above_measured_percent": 23.0, "vCPU_hours": 0.55, "longest_run": "Our DFT code, revPBE relaxation (14 atoms, 18 k-points, 12 steps): 3.4 min on 4 vCPUs (Intel Xeon)"}, {"method": "RPBE", "program": "our DFT code", "values": {"formation energy": -0.918}, "volume_above_measured_percent": 24.6, "vCPU_hours": 0.39, "longest_run": "Our DFT code, RPBE relaxation (14 atoms, 18 k-points, 10 steps): 3.0 min on 4 vCPUs (Intel Xeon)"}], "GGAs with dispersion forces": [{"method": "BEEF-vdW", "program": "VASP 6.6.1", "values": {"formation energy": -0.954}, "volume_above_measured_percent": 12.0}, {"method": "optB86b-vdW", "program": "VASP 6.6.1", "values": {"formation energy": -0.931}, "volume_above_measured_percent": -1.6}, {"method": "optB88-vdW", "program": "VASP 6.6.1", "values": {"formation energy": -0.949}, "volume_above_measured_percent": 0.1}, {"method": "PBE+D3", "program": "our DFT code", "values": {"formation energy": -0.912}, "volume_above_measured_percent": -1.0, "vCPU_hours": 0.25, "longest_run": "Our DFT code, PBE+D3 single point with band energies (14 atoms, 18 k-points, bands at 23 k-points): 92 s on 4 vCPUs (Intel Xeon)"}, {"method": "rev-vdW-DF2", "program": "VASP 6.6.1", "values": {"formation energy": -0.918}, "volume_above_measured_percent": -1.0}, {"method": "revPBE+D3", "program": "our DFT code", "values": {"formation energy": -0.901}, "volume_above_measured_percent": 0.2, "vCPU_hours": 0.5, "longest_run": "Our DFT code, revPBE+D3 relaxation (14 atoms, 18 k-points, 6 steps): 95 s on 4 vCPUs (Intel Xeon)"}, {"method": "rVV10", "program": "VASP 6.6.1", "values": {"formation energy": -0.909}, "volume_above_measured_percent": 0.4}, {"method": "vdW-DF-cx", "program": "VASP 6.6.1", "values": {"formation energy": -0.922}, "volume_above_measured_percent": -2.4}, {"method": "vdW-DF2", "program": "VASP 6.6.1", "values": {"formation energy": -0.951}, "volume_above_measured_percent": 10.7}, {"method": "vdW-DF3-opt2", "program": "VASP 6.6.1", "values": {"formation energy": -0.913}, "volume_above_measured_percent": -2.5}], "meta-GGAs": [{"method": "LAK", "program": "VASP 6.6.1", "values": {"formation energy": -0.984}, "volume_above_measured_percent": 5.3}, {"method": "MS2", "program": "VASP 6.6.1", "values": {"formation energy": -0.946}, "volume_above_measured_percent": 2.8}, {"method": "revTPSS", "program": "VASP 6.6.1", "notes": ["In our tests this functional took one or more elements, which it isn't run on, to energies that seem too low by over 0.1 eV per atom. A compound could do the same."], "values": {"formation energy": -0.953}, "volume_above_measured_percent": 4.5}, {"method": "r²SCAN", "program": "our DFT code", "values": {"formation energy": -1.038, "cohesive energy": 2.36}, "volume_above_measured_percent": 3.9, "vCPU_hours": 0.24, "longest_run": "Our DFT code, r²SCAN relaxation (14 atoms, 18 k-points, 7 steps): 35 s on 4 vCPUs (Intel Xeon 6975P-C)"}, {"method": "r²SCAN", "program": "VASP 6.6.1", "values": {"formation energy": -1.037, "cohesive energy": 2.35}, "volume_above_measured_percent": 3.8}, {"method": "r²SCAN", "program": "ABINIT 10.8.3", "values": {"formation energy": -1.041}, "volume_above_measured_percent": 3.8}, {"method": "r²SCAN+D3", "program": "our DFT code", "values": {"formation energy": -1.032}, "volume_above_measured_percent": 0.2, "vCPU_hours": 0.28, "longest_run": "Our DFT code, r²SCAN+D3 single point (14 atoms, 18 k-points, spin-polarised): 1.7 min on 4 vCPUs (Intel Xeon)"}, {"method": "r²SCAN+D4", "program": "our DFT code", "values": {"formation energy": -1.024}, "volume_above_measured_percent": 1.3, "vCPU_hours": 0.29, "longest_run": "Our DFT code, r²SCAN+D4 single point (14 atoms, 18 k-points, spin-polarised): 99 s on 4 vCPUs (Intel Xeon)"}, {"method": "r²SCAN+rVV10", "program": "our DFT code", "values": {"formation energy": -1.031, "cohesive energy": 2.53}, "volume_above_measured_percent": -1.3, "vCPU_hours": 0.2, "longest_run": "Our DFT code, r²SCAN+rVV10 single point with band energies (14 atoms, 18 k-points, bands at 35 k-points): 46 s on 4 vCPUs (Intel Xeon Platinum 8488C)"}, {"method": "r²SCAN-L", "program": "VASP 6.6.1", "notes": ["In our tests this functional took one or more elements, which it isn't run on, to energies that seem too low by over 0.1 eV per atom. A compound could do the same."], "values": {"formation energy": -0.994}, "volume_above_measured_percent": 2.9}, {"method": "SCAN", "program": "VASP 6.6.1", "values": {"formation energy": -0.994}, "volume_above_measured_percent": 1.8}, {"method": "r²SCAN+rVV10, corrected for spin–orbit coupling", "program": "our DFT code", "structure_from": "r²SCAN+rVV10", "spin_orbit_shift_from": {"formation energy": "r²SCAN+rVV10+SOC in our DFT code"}, "values": {"formation energy": -1.016}, "vCPU_hours": 0.12, "H100_GPU_hours": 0.00095, "longest_run": "Our DFT code, r²SCAN+rVV10+SOC single point with band energies (14 atoms, 18 k-points, with a search for the band edges over many further k-points): 28 s on 16 vCPUs (Intel Xeon)"}, {"method": "r²SCAN, corrected for spin–orbit coupling", "program": "our DFT code", "structure_from": "r²SCAN", "spin_orbit_shift_from": {"formation energy": "r²SCAN+SOC in our DFT code"}, "values": {"formation energy": -1.024}, "vCPU_hours": 0.2, "longest_run": "Our DFT code, r²SCAN+SOC single point with band energies (14 atoms, 18 k-points, with a search for the band edges over many further k-points): 30 s on 16 vCPUs (Intel Xeon)"}], "hybrid functionals": [{"method": "HSE06", "program": "our DFT code", "values": {"formation energy": -0.991}, "volume_above_measured_percent": 6.1, "vCPU_hours": 1.3, "longest_run": "Our DFT code, HSE06 relaxation (14 atoms, 9 k-points, 7 steps): 2.2 min on 16 vCPUs (Intel Xeon)"}, {"method": "HSE06", "program": "VASP 6.6.1", "values": {"formation energy": -0.995}, "volume_above_measured_percent": 5.4}, {"method": "HSE06+D3", "program": "our DFT code", "values": {"formation energy": -0.999}, "volume_above_measured_percent": -5.0, "vCPU_hours": 1.1, "longest_run": "Our DFT code, HSE06+D3 relaxation (14 atoms, 18 k-points, 7 steps): 1.7 min on 16 vCPUs (AMD EPYC)"}, {"method": "HSEsol", "program": "our DFT code", "values": {"formation energy": -0.985}, "volume_above_measured_percent": -1.8, "vCPU_hours": 1.9, "H100_GPU_hours": 0.00083, "longest_run": "Our DFT code, HSEsol relaxation (14 atoms, 9 k-points, 7 steps): 3.6 min on 16 vCPUs (AMD EPYC 9R45)"}, {"method": "PBE0", "program": "our DFT code", "values": {"formation energy": -1.003}, "volume_above_measured_percent": 6.0, "vCPU_hours": 1.3, "longest_run": "Our DFT code, PBE0 relaxation (14 atoms, 9 k-points, 7 steps): 2.5 min on 16 vCPUs (Intel Xeon)"}, {"method": "r²SCAN0", "program": "our DFT code", "values": {"formation energy": -1.072}, "volume_above_measured_percent": 3.1, "vCPU_hours": 0.99, "longest_run": "Our DFT code, r²SCAN single point with band energies (14 atoms, 18 k-points, bands at 21 k-points): 98 s on 4 vCPUs (Intel Xeon)"}, {"method": "r²SCANh", "program": "our DFT code", "values": {"formation energy": -1.055}, "volume_above_measured_percent": 3.5, "vCPU_hours": 0.83, "longest_run": "Our DFT code, r²SCANh relaxation (14 atoms, 9 k-points, 6 steps): 69 s on 16 vCPUs (Intel Xeon)"}, {"method": "HSE06, corrected for spin–orbit coupling", "program": "our DFT code", "structure_from": "HSE06", "spin_orbit_shift_from": {"formation energy": "r²SCAN+SOC in our DFT code"}, "values": {"formation energy": -0.977}, "vCPU_hours": 2.0, "longest_run": "Our DFT code, HSE06+SOC single point with band energies (14 atoms, 9 k-points, bands at 1 k-point): 3.5 min on 32 vCPUs (AMD EPYC)"}]}, "without_a_value": [{"methods": ["B3LYP in our DFT code"], "why": "It ran, and gave no value of this that we count. Its report says: Elemental Sb couldn't be calculated in B3LYP, so there is no formation energy."}, {"methods": ["OFR2 in VASP"], "why": "Our set-up doesn't run it."}]}